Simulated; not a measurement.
{"formula": "CaLa2Rh", "space_group": "P6_3/mmc", "property": "electric field gradients and quadrupole couplings", "method": {"name": "r²SCAN", "program": "dft", "known_error": "In our tests on 74 crystals, none a known magnet or with a U, 83 quadrupole couplings lay typically 10% from the measured ones, but small ones can be far off, and in four salts with nearly degenerate d orbitals Fe's Mössbauer splittings were mostly 1.6 to 3 times too large."}, "notes": ["The gradients are for atoms at rest. Vzz is the tensor's principal value of largest size. A coupling is the size of eQVzz/h, for the isotope's tabulated quadrupole moment Q (Stone, IAEA, INDC(NDS)-0833, 2021).", "The gradients are those of the magnetic state, whose order, uneven filling of the orbitals or slight distortion can give a site a gradient or an asymmetry that the structure's symmetry forbids. Where it makes a site's atoms differ, the largest is given. An NQR line leaves out the hyperfine field of that order, which would split it.", "The remaining notes are on the crystal's structure and ground state.", "r²SCAN can give a metal moments that are too large, or that the real one lacks, and can choose the wrong order."], "caution": "Some of these results are doubtful; see the notes after them.", "values": {"sites": {"Ca": {"Vzz_1e21_V_per_m2": 0.19, "asymmetry": 0.0, "isotope": "43Ca", "quadrupole_coupling_size_MHz": 0.19, "highest_NQR_line_MHz": 0.041}, "La": {"Vzz_1e21_V_per_m2": -1.68, "asymmetry": 0.0, "Vzz_axis": "along c", "isotope": "139La", "quadrupole_coupling_size_MHz": 8.37, "highest_NQR_line_MHz": 1.79}, "Rh": {"Vzz_1e21_V_per_m2": -1.06, "asymmetry": 0.0}}}, "structure": {"cell": {"a": 4.113, "c": 19.982}, "sites": [["Ca", "2c", "1/3", "2/3", 0.25], ["La", "4f", "1/3", "2/3", 0.5796], ["Rh", "2a", 0, 0, 0]], "relaxed_in": "r²SCAN", "starting_structure": "a calculated one from the Alexandria database"}, "ground_state": {"method": "r²SCAN", "program": "dft", "energy_above_hull_meV_per_atom": 37, "magnetic_order": "ferromagnetic", "kind_of_order_is_decided_in_this_method": false}, "notes_on_the_results": {"notes": ["At Ca and Rh, a coarser mesh of k-points may change the gradient by up to a quarter, or by 0.04 × 10²¹ V/m² where it is small.", "The remaining notes are on the crystal's structure and ground state.", "The magnetic order is undecided, since a rougher run with opposed spins, which are slight within the atomic spheres, ended near or below parallel spins and wasn't followed up."]}, "run_times": {"this_property": ["r²SCAN single point with electric field gradients, 2 runs (8 atoms, spin-polarised): 51 s (2,000 k-points) and 90 s (1,024 k-points) on 16 vCPUs."]}}